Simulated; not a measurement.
{"formula": "Sr2AgCuSe2F2", "space_group": "P-4m2", "property": "phonon spectrum", "method": {"name": "harmonic phonons by finite displacements in r²SCAN", "program": "Our DFT code for the forces and phonopy 4.13 for the interpolation, with our own scripts for the force constants and sums", "known_error": "In our tests of r²SCAN, 11 of 136 crystals with a measured structure had an imaginary mode, and in 7 crystals whose lowest mode was at 20i to 73i cm⁻¹, VASP's lay within 9 cm⁻¹ of it."}, "notes": ["The force constants are from frozen waves at 7 distinct wavevectors, on a superlattice that is at least 11 Å across.", "The LO–TO splitting is from Born charges and ε∞ found by perturbation theory in our DFT code with r²SCAN.", "The optical frequencies at Γ are without the shift of the longitudinal modes.", "The zone's boundary is listed only where a wave doubles the cell.", "The dispersion's lines are in the reciprocal axes of the conventional cell, and run from Γ up to the wave that doubles the primitive cell. A point with * is interpolated, which is least sure for the lowest branches, and can make a real mode imaginary. At ζ = 0 the longitudinal modes have their shift for that direction.", "A negative frequency is an imaginary one.", "The remaining notes are on the crystal's structure and ground state.", "r²SCAN puts Cu's and Ag's filled d levels too high, so such a compound's gap is typically 0.6 to 1.1 eV too narrow, and can close."], "caution": "Some of these results are doubtful; see the notes after them.", "structure": {"cell": {"a": 4.11, "c": 9.107}, "sites": [["Ag", "1a", 0, 0, 0], ["Sr", "2g", 0, 0.5, 0.3463], ["Cu", "1b", 0.5, 0.5, 0], ["Se", "2g", 0, 0.5, 0.815], ["F", "1c", 0.5, 0.5, 0.5], ["F", "1d", 0, 0, 0.5]], "relaxed_in": "r²SCAN", "starting_structure": "a calculated one from the Open Quantum Materials Database"}, "values": {"has_imaginary_modes": true, "most_imaginary_frequency_cm-1": -32, "most_imaginary_at": "Z", "highest_frequency_cm-1": 372, "optical_frequencies_at_gamma_cm-1": [-22, -22, 52, 64, 64, 92, 92, 92, 116, 116, 142, 148, 157, 157, 184, 228, 228, 230, 292, 294, 294], "highest_longitudinal_frequency_at_gamma_cm-1": 372, "frequencies_at_zone_boundary_cm-1": {"Z": [-32, -32, 44, 44, 52, 64, 64, 64, 72, 78, 78, 120, 120, 153, 157, 157, 170, 184, 228, 228, 230, 294, 294, 372], "M": [-7, -7, 36, 57, 70, 70, 106, 106, 109, 119, 125, 134, 160, 160, 165, 173, 179, 185, 203, 203, 241, 242, 323, 323], "A": [-5, -5, 36, 58, 70, 70, 105, 105, 114, 117, 118, 139, 160, 160, 168, 172, 178, 185, 203, 203, 241, 241, 322, 322], "R": [32, 46, 48, 51, 59, 68, 71, 86, 90, 98, 99, 127, 146, 149, 163, 173, 173, 185, 246, 247, 262, 262, 286, 286], "X": [35, 46, 49, 50, 58, 64, 71, 92, 98, 98, 99, 126, 147, 149, 162, 165, 173, 188, 247, 247, 262, 262, 285, 286]}, "dispersion_cm-1": {"(ζ, 0, 0)": {"ζ = 0": [-22, 0, 0, 0, 26, 52, 64, 64, 92, 92, 106, 116, 125, 142, 148, 157, 164, 184, 228, 230, 272, 292, 294, 294], "ζ = 1/8*": [-11, 14, 24, 34, 48, 51, 64, 66, 86, 92, 112, 114, 130, 143, 151, 157, 168, 177, 230, 231, 275, 282, 291, 295], "ζ = 1/4*": [22, 33, 44, 49, 54, 63, 66, 78, 87, 92, 111, 117, 142, 150, 154, 159, 166, 177, 234, 237, 268, 280, 285, 293], "ζ = 3/8*": [36, 36, 47, 56, 59, 66, 66, 80, 93, 105, 106, 119, 146, 151, 159, 165, 167, 185, 239, 248, 256, 275, 283, 289], "ζ = 1/2": [35, 46, 49, 50, 58, 64, 71, 92, 98, 98, 99, 126, 147, 149, 162, 165, 173, 188, 247, 247, 262, 262, 285, 286]}, "(ζ, ζ, 0)": {"ζ = 0": [-22, 0, 0, 0, 26, 52, 64, 64, 92, 92, 106, 116, 125, 142, 148, 157, 164, 184, 228, 230, 272, 292, 294, 294], "ζ = 1/12*": [-25, 23, 30, 35, 43, 50, 64, 65, 86, 95, 107, 121, 126, 143, 151, 159, 166, 178, 226, 232, 277, 283, 289, 298], "ζ = 1/8*": [-22, 33, 37, 49, 50, 60, 64, 66, 83, 98, 109, 124, 129, 145, 153, 161, 168, 173, 224, 233, 277, 281, 283, 300], "ζ = 1/4*": [-7, 40, 46, 57, 59, 67, 76, 85, 104, 109, 114, 129, 144, 153, 161, 162, 171, 176, 217, 237, 255, 261, 299, 310], "ζ = 3/8*": [-1, 26, 37, 58, 66, 68, 92, 105, 106, 116, 128, 132, 158, 160, 162, 168, 178, 180, 207, 220, 240, 248, 315, 319], "ζ = 1/2": [-7, -7, 36, 57, 70, 70, 106, 106, 109, 119, 125, 134, 160, 160, 165, 173, 179, 185, 203, 203, 241, 242, 323, 323]}, "(0, 0, ζ)": {"ζ = 0": [-22, -22, 0, 0, 0, 57, 64, 64, 92, 92, 100, 116, 116, 148, 157, 157, 170, 184, 228, 228, 230, 294, 294, 372], "ζ = 1/8*": [-26, -26, 17, 19, 19, 57, 64, 64, 90, 90, 97, 116, 116, 149, 157, 157, 170, 184, 228, 228, 230, 294, 294, 372], "ζ = 1/4*": [-30, -30, 31, 31, 32, 58, 64, 64, 85, 85, 90, 118, 118, 151, 157, 157, 170, 184, 228, 228, 230, 294, 294, 372], "ζ = 3/8*": [-32, -32, 40, 40, 46, 59, 64, 64, 80, 80, 80, 120, 120, 152, 157, 157, 170, 183, 228, 228, 230, 294, 294, 372], "ζ = 1/2": [-32, -32, 44, 44, 52, 64, 64, 64, 72, 78, 78, 120, 120, 153, 157, 157, 170, 184, 228, 228, 230, 294, 294, 372]}}, "density_of_states": {"bin_width_cm-1": 20, "percent_of_modes": [2, 6, 10, 9, 7, 10, 5, 10, 11, 3, 2, 5, 6, 3, 5, 4, 0, 0, 0], "percent_imaginary": 0.9}, "mean_frequency_cm-1": null, "zero_point_energy_meV_per_atom": null, "vibrational_entropy_J_per_K_mol_atoms": null, "isochoric_heat_capacity_J_per_K_mol_atoms": null}, "ground_state": {"method": "r²SCAN", "program": "our DFT code", "energy_above_hull_meV_per_atom": 29, "magnetic_order": "none"}, "notes_on_the_results": {"notes": ["There are imaginary modes at 4 of the 7 wavevectors that were calculated. The lowest calculated mode is 32i cm⁻¹ at Z. It has 35% of its kinetic energy on Ag, 24% on Se, 23% on Cu and 15% on Sr, and moves the atoms mostly perpendicular to c. So the crystal would distort at 0 K, unless zero-point motion prevents it. Heat can make such a structure stable, which harmonic phonons can't show.", "The sums over the modes don't count as values, since they need every mode to be real. With every imaginary mode, which is 0.9% of all, taken as a real one of the same size, the sums over the zone give a mean frequency of 143 cm⁻¹, a zero-point energy of 26.6 meV per atom, and at 298 K an entropy of 40.6 and a heat capacity of 23.7 J/(K·mol of atoms). The lowest gap in the spectrum runs from 188 to 203 cm⁻¹."]}, "run_times": {"this_property": ["Our DFT code, r²SCAN single point, 13 runs (8 atoms, 144 k-points): 14 to 25 s each on 4 vCPUs, summing to 5.0 min.", "Our DFT code, r²SCAN single point, 39 runs: from 12 s (16 atoms, 72 k-points) to 39 s (32 atoms, 36 k-points) on 16 vCPUs (AMD EPYC), summing to 12 min.", "Our DFT code, r²SCAN DFPT permittivity and Born charges with their ground state (8 atoms, 100 k-points, further k-points of its own for the field's response): 70 s on 4 vCPUs (AMD EPYC).", "phonopy, phonon spectrum and thermal properties from given force constants (8 atoms): 2 s on 4 vCPUs (Intel Xeon).", "phonopy, phonon density of states from given force constants (8 atoms): 2 s on 4 vCPUs (Intel Xeon).", "phonopy, phonon dispersion from given force constants (8 atoms): 2 s on 4 vCPUs (Intel Xeon).", "Together these used 3.7 vCPU-hours."]}}